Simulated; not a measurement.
{"formula": "Ba2PdPt4Ga3", "space_group": "P-4m2", "property": "relaxed structure and formation energy", "method": {"name": "r²SCAN", "program": "our DFT code", "known_error": "On alloys and other crystals with few anions or none in our tests, it missed measured formation enthalpies by 0.05 eV per atom and volumes by 1.5% on average. Its competing phases and elements may have used any of our builds. Put on one zero, their energies agreed within 0.13 meV per atom in nine of ten, but about one magnetic run in fifty ended in another state."}, "notes": ["A learned potential took the relaxation's first steps, and DFT finished it. No distortion of lower symmetry was looked for, except any that an order of spins or orbitals brings, so the crystal may be unstable against one.", "The values with spin–orbit coupling rest on a further run, with no atom moved. All the others leave it out. In our tests on six compounds, our DFT code and VASP differed by 0.01 eV per atom on average in the coupling's effect on the formation energy.", "The hull is built from a list of measured and predicted phases of these elements, in the same method. Most of those were relaxed by a learned potential and then loosely by DFT, which in a few left the potential's cell as it was.", "In our tests the cohesive energies of 22 transition metals missed by 0.4 eV per atom on average, and a compound carries its elements' errors in proportion.", "The states at the Fermi level are averaged over about 0.1 eV.", "A label such as Pt1 counts that element's sites, in the structure's order.", "The formation energy is relative to bcc Ba, fcc Pd (ferromagnetic in r²SCAN, unlike the real metal; the moments lower that metal by about 10 meV per Pd atom), fcc Pt and α-Ga.", "Our list of phases has no other structure of this formula, so none was compared."], "structure": {"cell": {"a": 4.442, "c": 10.582}, "sites": [["Ba", "2g", 0, 0.5, 0.2466], ["Pd", "1a", 0, 0, 0], ["Pt", "1c", 0.5, 0.5, 0.5], ["Pt", "1d", 0, 0, 0.5], ["Pt", "2g", 0, 0.5, 0.8557], ["Ga", "1b", 0.5, 0.5, 0], ["Ga", "2g", 0, 0.5, 0.6171]], "relaxed_in": "r²SCAN", "before_relaxation": {"source": "a calculated one from the Alexandria database", "space_group": "P-4m2", "cell": {"a": 4.482, "c": 10.692}, "sites": [["Ba", "2g", 0, 0.5, 0.2474], ["Pd", "1a", 0, 0, 0], ["Pt", "1c", 0.5, 0.5, 0.5], ["Pt", "1d", 0, 0, 0.5], ["Pt", "2g", 0, 0.5, 0.8553], ["Ga", "1b", 0.5, 0.5, 0], ["Ga", "2g", 0, 0.5, 0.6172]]}}, "values": {"formation_energy_eV_per_atom": -0.78, "energy_above_hull_meV_per_atom": 95, "cohesive_energy_eV_per_atom": 4.72, "band_gap_eV": 0.0, "states_at_fermi_level_per_eV_per_atom": 0.42, "unenhanced_sommerfeld_coefficient_mJ_per_K2_per_mol_of_atoms": 0.98, "density_g_per_cm3": 10.9, "volume_Å3_per_atom": 20.88, "magnetic_order": "none", "formation_energy_with_spin_orbit_eV_per_atom": -0.747, "band_gap_with_spin_orbit_eV": 0.0, "states_at_fermi_level_with_spin_orbit_per_eV_per_atom": 0.45, "dimensions_of_bonding": 3, "is_polar": false, "nearest_neighbours_Å": {"Pt–Ga": 2.52, "Pd–Pt": 2.7, "Ba–Pt": 3.32}, "neighbours": {"Ba": "8 Pt (4 at 3.32 and 4 at 3.48 Å), 2 Pd at 3.43 Å and 6 Ga (2 at 3.43 and 4 at 3.46 Å)", "Pd": "4 Pt at 2.70 Å, 4 Ga at 3.14 Å and 4 Ba at 3.43 Å [distorted cuboctahedron]", "Pt1 and Pt2": "4 Ga at 2.54 Å, 4 Pt at 3.14 Å and 4 Ba at 3.48 Å", "Pt3": "3 Ga (1 at 2.52 and 2 at 2.70 Å), 2 Pd at 2.70 Å and 4 Ba at 3.32 Å", "Ga1": "4 Pt at 2.70 Å, 4 Pd at 3.14 Å and 4 Ba at 3.43 Å [distorted cuboctahedron]", "Ga2": "5 Pt (1 at 2.52 and 4 at 2.54 Å) and 4 Ba at 3.46 Å"}, "lowest_mixture_of_other_formulas": [{"formula": "BaPt3Ga2", "space_group": "P6/mmm", "share_of_atoms": 0.55, "formation_energy_eV_per_atom": -0.895, "structure_is_from": "OQMD"}, {"formula": "BaPd3Ga2", "space_group": "Imma", "share_of_atoms": 0.2, "formation_energy_eV_per_atom": -0.776, "structure_is_from": "our own calculations"}, {"formula": "Ba2Pt3", "space_group": "Cmce", "share_of_atoms": 0.125, "formation_energy_eV_per_atom": -0.903, "structure_is_from": "OQMD"}, {"formula": "BaPt2Ga2", "space_group": "P2_1/c", "share_of_atoms": 0.125, "formation_energy_eV_per_atom": -0.92, "structure_is_from": "the Materials Project"}], "energy_above_that_mixture_meV_per_atom": 95}, "notes_on_the_results": {"notes": ["No lower state came from starting with parallel spins."]}, "run_times": {"relaxation_and_ground_state": ["The learned potential PET-MAD, first guess at the structure, which DFT may not use (10 atoms): 14 s on 4 vCPUs (Intel Xeon).", "Our DFT code, r²SCAN single point, 5 runs (10 atoms): from 16 s (144 k-points, light settings) to 42 s (432 k-points) on 4 vCPUs (Intel Xeon), summing to 2.8 min.", "Our DFT code, r²SCAN relaxation (10 atoms, 196 k-points, 5 steps): 6 s on 16 vCPUs (AMD EPYC).", "Our DFT code, r²SCAN single point with band energies (10 atoms, 256 k-points, bands at 121 k-points): 30 s on 16 vCPUs (Intel Xeon).", "Our DFT code, r²SCAN single point with density of states (10 atoms, 147 k-points, 1,176-point k-mesh for the density of states): 21 s on 16 vCPUs (Intel Xeon).", "Our DFT code, r²SCAN+SOC single point with density of states (10 atoms, 147 k-points, 1,176-point k-mesh for the density of states): 61 s on 16 vCPUs (Intel Xeon).", "Together these used 43 vCPU-minutes."]}}